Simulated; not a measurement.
{"formula": "Sc2Co5ZnB2", "space_group": "P4/mbm", "property": "a calculation that gave no result", "of": {"calculation": "magnetocrystalline anisotropy", "settings": {"functional": "r2SCAN", "self-consistent": false}}, "method": {"name": "magnetocrystalline anisotropy, for the crystal as relaxed in r²SCAN", "program": "dft"}, "notes": ["The remaining notes are on the crystal's structure and ground state.", "r²SCAN puts the magnetic metals Cr, Fe and Co too low in energy beside many of their compounds, so one that has been made can seem unstable, most of all where that element is among its competing phases.", "r²SCAN can give a metal moments that are too large, or that the real one lacks, and can choose the wrong order."], "caution": "The crystal's structure or ground state is in some doubt; see the notes after the results.", "structure": {"cell": {"a": 8.714, "c": 2.928}, "sites": [["Sc", "4g", 0.1758, 0.6758, 0], ["Co", "2c", 0, 0.5, 0.5], ["Co", "8j", 0.0692, 0.2223, 0.5], ["Zn", "2a", 0, 0, 0], ["B", "4g", 0.3782, 0.8782, 0]], "relaxed_in": "r²SCAN", "starting_structure": "a calculated one from the Alexandria database"}, "ground_state": {"method": "r²SCAN", "program": "dft", "energy_above_hull_meV_per_atom": 1, "magnetic_order": "ferrimagnetic", "kind_of_order_is_decided_in_this_method": false}, "notes_on_the_results": {"notes": ["The anisotropy is not settled, since the spins' response to spin–orbit coupling comes out unstable. An unstable response may be the method's fault, or the calculated collinear order may be no minimum.", "The remaining notes are on the crystal's structure and ground state.", "The magnetic order is undecided, since the lowest states are too close to rank with confidence."]}, "run_times": {"this_calculation": ["r²SCAN single point with force-theorem magnetic anisotropy, stopped by an error, 3 runs (20 atoms, 162 k-points, spin-polarised): 49 s to 6.2 min each on 16 vCPUs, summing to 8.9 min."]}}